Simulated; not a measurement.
{"formula": "BaGeF6", "space_group": "R-3", "property": "spin–orbit splittings at the band edges", "method": {"name": "r²SCAN with spin–orbit coupling", "program": "dft", "known_error": "In our tests on 11 semiconductors with no atom heavier than tellurium, r²SCAN's split-off energies were typically 5% under the measured ones (in Carrier and Wei, arXiv:cond-mat/0403409), while its gaps are usually too narrow, and its spin splittings have had only one test against measurement (Sakano et al., arXiv:1205.3005)."}, "notes": ["The bands, and so the gap, were made self-consistent with spin–orbit coupling, with no atom moved.", "The crystal has an inversion, which with time reversal keeps every level twofold, so no band's spins are split.", "The remaining notes are on the crystal's structure and ground state.", "The gap of a halide in r²SCAN is typically 25 to 35% too narrow, by our tests."], "values": {"r²SCAN_gap_without_the_coupling_eV": 7.21, "r²SCAN_gap_with_the_coupling_eV": 7.21, "valence_top_at": "Γ", "conduction_bottom_at": "Γ", "valence_spin_splitting_meV": 0, "valence_spin_splitting_coefficient_α_eV_Å": 0, "conduction_spin_splitting_meV": 0, "conduction_spin_splitting_coefficient_α_eV_Å": 0}, "structure": {"cell": {"a": 7.292, "c": 7.108}, "sites": [["Ba", "3a", 0, 0, 0], ["Ge", "3b", 0, 0, 0.5], ["F", "18f", 0.0795, 0.2257, 0.6515]], "relaxed_in": "r²SCAN", "starting_structure": "a calculated one from the Alexandria database"}, "ground_state": {"method": "r²SCAN", "program": "dft", "energy_above_hull_meV_per_atom": 0, "magnetic_order": "none"}, "notes_on_the_results": {"notes": ["Without the coupling, neither edge is a threefold level that lies clear of the other bands, so no split-off energy is given."]}, "run_times": {"this_property": ["r²SCAN+SOC single point with band energies (8 atoms, 100 k-points, with a search for the band edges over many further k-points): 14 s on 16 vCPUs (AMD EPYC)."]}}